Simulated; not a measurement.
{"fragment": "Zr(CH3CH(CH2)CH3)Cl3", "formula": "ZrC4H9Cl3", "abbreviations": {"CH3CH(CH2)CH3": "isobutyl, C4H9"}, "face": "D0₂₃-ZrAl₃(110)", "about": "Part of a network of reactions for the thermal atomic layer deposition of ZrAl3 on itself. The slab was cut from the crystal at rev-vdW-DF2's lattice (a = 4.007, c = 17.296 Å), and is 8.6 Å thick, with its lowest 57% of atoms held and Al outermost. In rev-vdW-DF2 it had the lowest surface energy of 26 endings of 5 low-index faces that aren't polar, each in its smallest cell, at chemical potentials midway between those of the film's equilibria with its two neighbouring solids. In rev-vdW-DF2's tests of this slab with Cl, CO and an adatom, a finer k-mesh than the energies' moved an energy of adsorption by up to 0.03 eV (1.9%), a wider cell (where the site was the same) by 0.01 eV (0.7%), and more held layers by 0.05 eV (3.6%), where the percentages are of those energies' mean size. The film is taken to be this form of the crystal, though it may grow in another, or be amorphous.", "method": "Plane-wave PAW DFT. rev-vdW-DF2 made the structures and vibrations, from starts that learned potentials proposed, and r²SCAN+rVV10, optB88-vdW and RPBE are single points on those structures. optB88-vdW is close kin to rev-vdW-DF2, so their agreement shows little, and RPBE has no dispersion, so it binds large fragments too weakly. A star marks what is adsorbed. Each fragment is alone in its cell on a clean face, where a film that grows is crowded and rough. Energies are electronic, with no zero-point energy unless they say so. The slab is Al66Zr18, with its lowest 48 atoms held, in a cell of 1.47 nm² by 27.5 Å, with a dipole correction. Its k-mesh is 2×2 shifted for structures and 3×3 shifted for energies, which are extrapolated from a Gaussian smearing of 0.2 eV. Each energy had a search for lower electronic states. rev-vdW-DF2's also tested for a magnet, and the other methods have spin only where it found one. Free molecules and solids were relaxed in rev-vdW-DF2 too, in cells and meshes of their own, and each method has one cutoff for them and the slab. Atoms count as bonded within 1.22 times the sum of their covalent radii plus 0.1 Å, and hollows of different stacking aren't told apart. Wavenumbers are with the slab held still, so by the reduced mass the stretch of a bond to one of its atoms is too low, by up to about half where that atom is much the lighter.", "search": "The learned potential PET-MAD relaxed 112 starts, which were made by docking it at random sites. It then tried 96 changes to the lowest. Another learned potential relaxed 144 more starts. DFT relaxed 5 of the proposed structures.", "known_errors": ["Against 9 binding energies of H, O and small molecules on Ru, Rh and Ir, derived from measurements, the mean absolute error was 0.33 eV (29% of the mean size) in rev-vdW-DF2, 0.49 (43%) in r²SCAN+rVV10, 0.33 (29%) in optB88-vdW and 0.29 (25%) in RPBE. In rev-vdW-DF2, all of them were too strong. RPBE's error is mostly that of NH₃ and two alkanes, which it binds too weakly or not at all. In rev-vdW-DF2, 7 differences between them of over 0.2 eV (0.61 on average) were 25% off, and 100% had the right sign. So rev-vdW-DF2 missed our pass mark (0.2 eV and 25%, with differences under 50% off and 85% right in sign). Trends between faces are barely tested. No measured case had a halogen, a precursor or a large ligand, or was on Mo or a compound.", "In all 26 whole reactions that were checked against tabulated enthalpies (of metal halides, carbonyls and RuO₄), all four methods put the way from the gaseous precursor to the film too far uphill, by a mean 1.6 to 1.9 eV a molecule (47% to 57% of the mean size). Their spread doesn't show this error, and how it's shared among the steps is unknown.", "A random 75 early fragments were searched again, about three times as hard and from another seed. In rev-vdW-DF2 that found a state over 0.1 eV lower (3% of a mean formation energy) in 6 of them, by at most 0.8 eV. The larger ones among them had had about 50 to 65 starts on PET-MAD, where later ones have 112."], "first_starts_that_became_something_else_on_PET-MAD": {"Zr(CH3CH(CH2)CH3)Cl2* + Cl*": 4, "ZrCl3* + CH3CH(CH2)CH3*": 1}, "formation_energy_eV": {"reaction": "Zr(solid) + 4 CH4(g) + 3 HCl(g) → Zr(CH3CH(CH2)CH3)Cl3* + 5 H2(g)", "rev-vdW-DF2": -4.02, "r²SCAN+rVV10": -4.14, "optB88-vdW": -4.28, "RPBE": -1.72, "range": "2.56 eV, 72% of their mean size (0.26 eV without RPBE)", "signs": "agree"}, "in_rev-vdW-DF2": {"bonded": "Zr to 4 Al and 1 Zr; C to 1 Al; Cl to 1 Al (×3)", "bonds_to_the_slab_Å": {"Zr1–Al(s)": [2.92, 3.08, 3.13, 3.15], "Zr1–Zr(s)": [2.99], "C2–Al(s)": [2.21], "Cl15–Al(s)": [2.38], "Cl16–Al(s)": [2.42], "Cl17–Al(s)": [2.45]}, "own_bonds_Å": {"Zr1–C2": 2.47, "Zr1–H3": 2.2, "C2–C5": 1.55, "C5–C7": 1.53, "C5–C11": 1.53, "Zr1–Cl15": 2.57, "Zr1–Cl16": 2.54, "Zr1–Cl17": 2.5}, "bader_charge_e": -1.56, "bader_charges_e": {"Zr1": 1.45, "C2": -0.68, "C5": 0.07, "C7": 0.02, "C11": 0.02, "Cl15": -0.78, "Cl16": -0.77, "Cl17": -0.75}, "work_function_eV": {"clean": 4.21, "with_it": 4.13}, "d_band_centre_of_the_bonded_atoms_when_clean_eV": 1.24, "largest_move_of_a_slab_atom_Å": 0.24, "poses_and_their_eV_above_it_on_the_structures_mesh": [["Zr to 4 Al and 1 Zr; C to 1 Al; Cl to 1 Al (×3)", 0.0], ["Zr to 4 Al and 1 Zr; C to 1 Al; Cl to 1 Al (×3)", 0.03], ["Zr to 5 Al; C to 1 Al; Cl to 1 Al (×3)", 0.29], ["Zr to 5 Al; C to 1 Al; Cl to 1 Al (×3)", 0.32]], "structure_Å": "Zr1 0.00 0.00 1.54; C2 0.01 -2.41 2.09; H3 0.15 -1.68 2.95; H4 -1.07 -2.63 2.09; C5 0.77 -3.67 2.60; H6 0.78 -4.41 1.78; C7 2.21 -3.37 2.98; H8 2.27 -2.65 3.81; H9 2.78 -2.95 2.13; H10 2.72 -4.30 3.30; C11 0.00 -4.30 3.77; H12 -0.06 -3.61 4.62; H13 0.51 -5.22 4.11; H14 -1.02 -4.57 3.47; Cl15 -0.09 2.44 2.35; Cl16 -2.42 -0.02 2.31; Cl17 2.41 0.02 2.21; Zr(s) -0.14 0.23 -1.44; Al(s) -0.66 2.70 0.05; Al(s) -2.64 0.70 0.01; Al(s) 2.52 -0.28 -0.22; Al(s) 0.41 -2.40 -0.08"}, "run_times": ["a search for a fragment's poses with the learned potential PET-MAD (101 atoms): 701 s on 16 vCPUs (AMD EPYC).", "relaxations with a learned potential, and not DFT (101 atoms): 37 s on one shared H100.", "rev-vdW-DF2 relaxation of a slab, 6 runs (84 to 101 atoms): 34 to 851 s each on 16 vCPUs (AMD EPYC, Intel Xeon).", "rev-vdW-DF2 single point on a slab, with a search for lower electronic states, 3 runs (84 to 101 atoms): 20 to 377 s each on 16 vCPUs (AMD EPYC, Intel Xeon).", "r²SCAN+rVV10 single point on a slab, with a search for lower electronic states, 2 runs (84 to 101 atoms): 112 to 221 s each on 16 vCPUs (AMD EPYC).", "optB88-vdW single point on a slab, with a search for lower electronic states, 2 runs (84 to 101 atoms): 53 to 71 s each on 16 vCPUs (AMD EPYC).", "RPBE single point on a slab, with a search for lower electronic states, 2 runs (84 to 101 atoms): 30 to 83 s each on 16 vCPUs (AMD EPYC, Intel Xeon).", "rev-vdW-DF2 force constants of an adsorbate by finite differences in the DFT code, 3 runs (101 atoms): 517 to 794 s each on 16 vCPUs (AMD EPYC, Intel Xeon)."]}